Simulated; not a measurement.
{"series": "Hyperfine couplings: oxygen vacancies in amorphous In–Ga–Zn oxides with Ga:Zn = 1:2", "what_changes": "In's share of the cations, and the rate of cooling where the members' names differ in it", "about": "These values are gathered from the members' own records, and the series may have further members that aren't given here. A pair of members is compared in the methods that have both. The methods disagree on it if two put it in opposite orders, each by more than any stated margin, and it's otherwise too close to tell if one is within that margin. Signs are counted likewise. A percentage is null where the mean size is within the margin. Agreement between methods doesn't show that they're right.", "quantities": [{"quantity": "the mean over a film of the standard deviation of the whole ESR pattern at charge +1, in mT", "methods_and_checks": ["Plane-wave PAW DFT in VASP 6.6.1, with the potentials In_d, Ga_d_GW, Zn, O and H, at 450 eV, in a periodic amorphous cell of about 72 metal atoms, made self-consistent at the one k-point (¼, ¼, ¼). Each run begins with a rough one in PBEsol, which in a charged cell gives a BRMIX warning, as it starts from neutral atoms. Every run is a single point at a structure that r²SCAN relaxed in our DFT code, in a cell that a learned potential had quenched. A defect's structure is a minimum from a search about one site. It needn't be the lowest there, nor its charge the stable one. The cell has one defect for about 100 O, and a uniform background cancels any charge. Its O are matched to the perfect film's by the least movement, which also names any vacant site, and a distance from the defect is from the nearest of that site and its H. r²SCAN and LAK are meta-GGAs, and HSE06 is a screened hybrid. A hyperfine coupling, as ESR or ENDOR sees it, is between the cell's one unpaired electron and a nucleus, with the atoms at rest, scalar relativity and no spin–orbit coupling. It has an isotropic (Fermi contact) part and a dipolar one, and its principal values include both. The core's polarisation is included for O, and left out for the metals. The nuclear g-factors are 5.586 for ¹H, −0.758 for ¹⁷O, 1.231 for ¹¹⁵In, 1.344 for ⁶⁹Ga and 0.350 for ⁶⁷Zn, from PySCF's table. An atom's spin is that within its own sphere, so the atoms' spins add up to less than one, and H's small sphere holds only about 37% of a neutral H atom's. The spread is the share of the atoms over which the spin lies, by the participation ratio of their spins' sizes. The pattern's standard deviation is that in field of all the ESR lines together, resolved splittings included, from the couplings of all the cell's In, Ga and H, taken as those isotopes, over all directions, at a g of 2 and in a much greater field. It isn't one line's width, and where one nucleus gives most of it, ESR may see separate lines. In, Ga and Zn count as bonded to O within 2.65, 2.35 and 2.5 Å, and to H within 2.45, 2.2 and 2.25, and H to O within 1.3. Such a form is almost never the stable one, and many sites have none. Of about 2,100, 99% lay over the mean of the two neighbouring charges in HSE06, and a neutral H atom by 1.7 to 3.2 eV. In eight small radicals in r²SCAN, each element's largest principal values were on average within 3% of those of PySCF with all electrons. In another, whose spin lies in a p orbital of O, r²SCAN's isotropic part there was 50% too large, and HSE06's 4%. At a Zn with spin in its d shell, the core's term that is left out can exceed the isotropic coupling. In six defects' cells in r²SCAN, four k-points moved the largest isotropic coupling by at most 3%, though in three the gap closed, so a larger cell, which wasn't tried, might not hold the electron so. LAK's and HSE06's values are at r²SCAN's structure, and would differ at their own. No second code has repeated a film. Against the largest principal values at ten nuclei, of interstitial Zn in ZnSe, H in CaF₂, muonium in MgO and the radicals ZnH, GaO and InO, HSE06's median miss was 5%, with eight within 30%, which passes our bars of 15% and three quarters. r²SCAN's was 5%, and LAK's 6%. But the only Ga and In among them, in GaO and InO, were 46 and 68% too small in HSE06, 30 and 44% in r²SCAN, and 10 and 12% in LAK. We found no measured coupling of a vacancy, or in a film. Sites with no such form, which can be most of them, give no value. Two sites that lead to one form count once, and a quantity is over those that have it in all its methods. The methods share their atoms, so they can agree on a difference that is only the sample's scatter."], "members": [{"member": "In:Ga:Zn = 0:1:2, cooled at 30 K/ps", "note": "Over 29 values, with a standard error of about 6.9. In 5, the form is shallow in r²SCAN, and may ionise in a larger cell. In 3, the form lies over another that a wider search found at its site. In 1, the form relaxes to another structure in HSE06.", "r²SCAN": 51.4, "LAK": 53.2, "HSE06": 53.6}, {"member": "In:Ga:Zn = 1:3:6, cooled at 10 K/ps", "note": "Over 37 values, with a standard error of about 20.7. In 8, the form is shallow in r²SCAN, and may ionise in a larger cell. In 9, the form lies over another that a wider search found at its site.", "r²SCAN": 86.4, "LAK": 88.0, "HSE06": 91.4}, {"member": "In:Ga:Zn = 1:1:2, cooled at 30 K/ps", "note": "Over 37 values, with a standard error of about 25.6. In 1, the form relaxes to another structure in HSE06. In 7, the form lies over another that a wider search found at its site. In 12, the form is shallow in r²SCAN, and may ionise in a larger cell.", "r²SCAN": 167.1, "LAK": 167.6, "HSE06": 181.0}, {"member": "In:Ga:Zn = 2:1:2, cooled at 10 K/ps", "note": "Over 24 values, with a standard error of about 29.0. In 5, the form lies over another that a wider search found at its site. In 10, the form is shallow in r²SCAN, and may ionise in a larger cell. In 2, the form relaxes to another structure in HSE06.", "r²SCAN": 138.7, "LAK": 139.4, "HSE06": 150.2}, {"member": "In:Ga:Zn = 3:1:2, cooled at 10 K/ps", "note": "Over 17 values, with a standard error of about 41.1. In 9, the form is shallow in r²SCAN, and may ionise in a larger cell. In 1, the form lies over another that a wider search found at its site. In 1, the form is a separate and much higher structure. In 1, the form relaxes to another structure in HSE06.", "r²SCAN": 226.9, "LAK": 232.8, "HSE06": 246.6}], "agreement": {"margin": 58.1, "all methods": {"on_each_member's_sign": {"agree": 4, "disagree": 0, "too_close_to_tell": 1}, "on_each_pair's_order": {"agree": 7, "disagree": 0, "too_close_to_tell": 3}}, "LAK against r²SCAN": {"on_each_member's_sign": {"agree": 4, "disagree": 0, "too_close_to_tell": 1}, "on_each_pair's_order": {"agree": 7, "disagree": 0, "too_close_to_tell": 3}, "mean_difference": 2.1, "mean_absolute_difference_as_percent_of_the_mean_size": 1.6, "mean_absolute_difference_in_changes_between_members_as_percent_of_their_mean_size": 2.8}, "HSE06 against r²SCAN": {"on_each_member's_sign": {"agree": 4, "disagree": 0, "too_close_to_tell": 1}, "on_each_pair's_order": {"agree": 7, "disagree": 0, "too_close_to_tell": 3}, "mean_difference": 10.5, "mean_absolute_difference_as_percent_of_the_mean_size": 7.8, "mean_absolute_difference_in_changes_between_members_as_percent_of_their_mean_size": 10.2}}}, {"quantity": "the mean over a film of ⁶⁷Zn's isotropic coupling at the metal with the most spin at charge +1, in MHz", "methods_and_checks": ["Plane-wave PAW DFT in VASP 6.6.1, with the potentials In_d, Ga_d_GW, Zn, O and H, at 450 eV, in a periodic amorphous cell of about 72 metal atoms, made self-consistent at the one k-point (¼, ¼, ¼). Each run begins with a rough one in PBEsol, which in a charged cell gives a BRMIX warning, as it starts from neutral atoms. Every run is a single point at a structure that r²SCAN relaxed in our DFT code, in a cell that a learned potential had quenched. A defect's structure is a minimum from a search about one site. It needn't be the lowest there, nor its charge the stable one. The cell has one defect for about 100 O, and a uniform background cancels any charge. Its O are matched to the perfect film's by the least movement, which also names any vacant site, and a distance from the defect is from the nearest of that site and its H. r²SCAN and LAK are meta-GGAs, and HSE06 is a screened hybrid. A hyperfine coupling, as ESR or ENDOR sees it, is between the cell's one unpaired electron and a nucleus, with the atoms at rest, scalar relativity and no spin–orbit coupling. It has an isotropic (Fermi contact) part and a dipolar one, and its principal values include both. The core's polarisation is included for O, and left out for the metals. The nuclear g-factors are 5.586 for ¹H, −0.758 for ¹⁷O, 1.231 for ¹¹⁵In, 1.344 for ⁶⁹Ga and 0.350 for ⁶⁷Zn, from PySCF's table. An atom's spin is that within its own sphere, so the atoms' spins add up to less than one, and H's small sphere holds only about 37% of a neutral H atom's. The spread is the share of the atoms over which the spin lies, by the participation ratio of their spins' sizes. The pattern's standard deviation is that in field of all the ESR lines together, resolved splittings included, from the couplings of all the cell's In, Ga and H, taken as those isotopes, over all directions, at a g of 2 and in a much greater field. It isn't one line's width, and where one nucleus gives most of it, ESR may see separate lines. In, Ga and Zn count as bonded to O within 2.65, 2.35 and 2.5 Å, and to H within 2.45, 2.2 and 2.25, and H to O within 1.3. Such a form is almost never the stable one, and many sites have none. Of about 2,100, 99% lay over the mean of the two neighbouring charges in HSE06, and a neutral H atom by 1.7 to 3.2 eV. In eight small radicals in r²SCAN, each element's largest principal values were on average within 3% of those of PySCF with all electrons. In another, whose spin lies in a p orbital of O, r²SCAN's isotropic part there was 50% too large, and HSE06's 4%. At a Zn with spin in its d shell, the core's term that is left out can exceed the isotropic coupling. In six defects' cells in r²SCAN, four k-points moved the largest isotropic coupling by at most 3%, though in three the gap closed, so a larger cell, which wasn't tried, might not hold the electron so. LAK's and HSE06's values are at r²SCAN's structure, and would differ at their own. No second code has repeated a film. Against the largest principal values at ten nuclei, of interstitial Zn in ZnSe, H in CaF₂, muonium in MgO and the radicals ZnH, GaO and InO, HSE06's median miss was 5%, with eight within 30%, which passes our bars of 15% and three quarters. r²SCAN's was 5%, and LAK's 6%. But the only Ga and In among them, in GaO and InO, were 46 and 68% too small in HSE06, 30 and 44% in r²SCAN, and 10 and 12% in LAK. We found no measured coupling of a vacancy, or in a film. Sites with no such form, which can be most of them, give no value. Two sites that lead to one form count once, and a quantity is over those that have it in all its methods. The methods share their atoms, so they can agree on a difference that is only the sample's scatter."], "members": [{"member": "In:Ga:Zn = 0:1:2, cooled at 30 K/ps", "note": "Over 8 values, with a standard error of about 40. In 1, the form relaxes to another structure in HSE06. In 1, the form lies over another that a wider search found at its site. In 1, the form is shallow in r²SCAN, and may ionise in a larger cell.", "r²SCAN": 298.0, "LAK": 298.0, "HSE06": 311.0}, {"member": "In:Ga:Zn = 1:3:6, cooled at 10 K/ps", "note": "Over 10 values, with a standard error of about 36. In 3, the form is shallow in r²SCAN, and may ionise in a larger cell.", "r²SCAN": 315.0, "LAK": 314.0, "HSE06": 326.0}, {"member": "In:Ga:Zn = 1:1:2, cooled at 30 K/ps", "note": "Over 4 values, with a standard error of about 33. In 1, the form lies over another that a wider search found at its site. In 3, the form is shallow in r²SCAN, and may ionise in a larger cell.", "r²SCAN": 268.0, "LAK": 278.0, "HSE06": 284.0}, {"member": "In:Ga:Zn = 2:1:2, cooled at 10 K/ps", "note": "Over 5 values, with a standard error of about 35. In 3, the form is shallow in r²SCAN, and may ionise in a larger cell. In 1, the form lies over another that a wider search found at its site.", "r²SCAN": 322.0, "LAK": 332.0, "HSE06": 329.0}], "agreement": {"margin": 56.0, "all methods": {"on_each_member's_sign": {"agree": 4, "disagree": 0}, "on_each_pair's_order": {"agree": 0, "disagree": 0, "too_close_to_tell": 6}}, "LAK against r²SCAN": {"on_each_member's_sign": {"agree": 4, "disagree": 0}, "on_each_pair's_order": {"agree": 0, "disagree": 0, "too_close_to_tell": 6}, "mean_difference": 4.75, "mean_absolute_difference_as_percent_of_the_mean_size": 1.7, "mean_absolute_difference_in_changes_between_members_as_percent_of_their_mean_size": null}, "HSE06 against r²SCAN": {"on_each_member's_sign": {"agree": 4, "disagree": 0}, "on_each_pair's_order": {"agree": 0, "disagree": 0, "too_close_to_tell": 6}, "mean_difference": 11.8, "mean_absolute_difference_as_percent_of_the_mean_size": 3.9, "mean_absolute_difference_in_changes_between_members_as_percent_of_their_mean_size": null}}}, {"quantity": "the mean over a film of ⁶⁹Ga's isotropic coupling at the metal with the most spin at charge +1, in MHz", "methods_and_checks": ["Plane-wave PAW DFT in VASP 6.6.1, with the potentials In_d, Ga_d_GW, Zn, O and H, at 450 eV, in a periodic amorphous cell of about 72 metal atoms, made self-consistent at the one k-point (¼, ¼, ¼). Each run begins with a rough one in PBEsol, which in a charged cell gives a BRMIX warning, as it starts from neutral atoms. Every run is a single point at a structure that r²SCAN relaxed in our DFT code, in a cell that a learned potential had quenched. A defect's structure is a minimum from a search about one site. It needn't be the lowest there, nor its charge the stable one. The cell has one defect for about 100 O, and a uniform background cancels any charge. Its O are matched to the perfect film's by the least movement, which also names any vacant site, and a distance from the defect is from the nearest of that site and its H. r²SCAN and LAK are meta-GGAs, and HSE06 is a screened hybrid. A hyperfine coupling, as ESR or ENDOR sees it, is between the cell's one unpaired electron and a nucleus, with the atoms at rest, scalar relativity and no spin–orbit coupling. It has an isotropic (Fermi contact) part and a dipolar one, and its principal values include both. The core's polarisation is included for O, and left out for the metals. The nuclear g-factors are 5.586 for ¹H, −0.758 for ¹⁷O, 1.231 for ¹¹⁵In, 1.344 for ⁶⁹Ga and 0.350 for ⁶⁷Zn, from PySCF's table. An atom's spin is that within its own sphere, so the atoms' spins add up to less than one, and H's small sphere holds only about 37% of a neutral H atom's. The spread is the share of the atoms over which the spin lies, by the participation ratio of their spins' sizes. The pattern's standard deviation is that in field of all the ESR lines together, resolved splittings included, from the couplings of all the cell's In, Ga and H, taken as those isotopes, over all directions, at a g of 2 and in a much greater field. It isn't one line's width, and where one nucleus gives most of it, ESR may see separate lines. In, Ga and Zn count as bonded to O within 2.65, 2.35 and 2.5 Å, and to H within 2.45, 2.2 and 2.25, and H to O within 1.3. Such a form is almost never the stable one, and many sites have none. Of about 2,100, 99% lay over the mean of the two neighbouring charges in HSE06, and a neutral H atom by 1.7 to 3.2 eV. In eight small radicals in r²SCAN, each element's largest principal values were on average within 3% of those of PySCF with all electrons. In another, whose spin lies in a p orbital of O, r²SCAN's isotropic part there was 50% too large, and HSE06's 4%. At a Zn with spin in its d shell, the core's term that is left out can exceed the isotropic coupling. In six defects' cells in r²SCAN, four k-points moved the largest isotropic coupling by at most 3%, though in three the gap closed, so a larger cell, which wasn't tried, might not hold the electron so. LAK's and HSE06's values are at r²SCAN's structure, and would differ at their own. No second code has repeated a film. Against the largest principal values at ten nuclei, of interstitial Zn in ZnSe, H in CaF₂, muonium in MgO and the radicals ZnH, GaO and InO, HSE06's median miss was 5%, with eight within 30%, which passes our bars of 15% and three quarters. r²SCAN's was 5%, and LAK's 6%. But the only Ga and In among them, in GaO and InO, were 46 and 68% too small in HSE06, 30 and 44% in r²SCAN, and 10 and 12% in LAK. We found no measured coupling of a vacancy, or in a film. Sites with no such form, which can be most of them, give no value. Two sites that lead to one form count once, and a quantity is over those that have it in all its methods. The methods share their atoms, so they can agree on a difference that is only the sample's scatter."], "members": [{"member": "In:Ga:Zn = 0:1:2, cooled at 30 K/ps", "note": "Over 21 values, with a standard error of about 148. In 4, the form is shallow in r²SCAN, and may ionise in a larger cell. In 2, the form lies over another that a wider search found at its site.", "r²SCAN": 1699.0, "LAK": 1766.0, "HSE06": 1775.0}, {"member": "In:Ga:Zn = 1:3:6, cooled at 10 K/ps", "note": "Over 24 values, with a standard error of about 167. In 2, the form is shallow in r²SCAN, and may ionise in a larger cell. In 9, the form lies over another that a wider search found at its site.", "r²SCAN": 1669.0, "LAK": 1735.0, "HSE06": 1734.0}, {"member": "In:Ga:Zn = 1:1:2, cooled at 30 K/ps", "note": "Over 18 values, with a standard error of about 101. In 1, the form relaxes to another structure in HSE06. In 5, the form is shallow in r²SCAN, and may ionise in a larger cell. In 3, the form lies over another that a wider search found at its site.", "r²SCAN": 1362.0, "LAK": 1400.0, "HSE06": 1396.0}, {"member": "In:Ga:Zn = 2:1:2, cooled at 10 K/ps", "note": "Over 12 values, with a standard error of about 217. In 4, the form lies over another that a wider search found at its site. In 2, the form is shallow in r²SCAN, and may ionise in a larger cell. In 2, the form relaxes to another structure in HSE06.", "r²SCAN": 1442.0, "LAK": 1502.0, "HSE06": 1495.0}, {"member": "In:Ga:Zn = 3:1:2, cooled at 10 K/ps", "note": "Over 6 values, with a standard error of about 301. In 1, the form lies over another that a wider search found at its site. In 2, the form is shallow in r²SCAN, and may ionise in a larger cell. In 1, the form is a separate and much higher structure. In 1, the form relaxes to another structure in HSE06.", "r²SCAN": 1367.0, "LAK": 1435.0, "HSE06": 1413.0}], "agreement": {"margin": 426.0, "all methods": {"on_each_member's_sign": {"agree": 5, "disagree": 0}, "on_each_pair's_order": {"agree": 0, "disagree": 0, "too_close_to_tell": 10}}, "LAK against r²SCAN": {"on_each_member's_sign": {"agree": 5, "disagree": 0}, "on_each_pair's_order": {"agree": 0, "disagree": 0, "too_close_to_tell": 10}, "mean_difference": 59.8, "mean_absolute_difference_as_percent_of_the_mean_size": 4.0, "mean_absolute_difference_in_changes_between_members_as_percent_of_their_mean_size": null}, "HSE06 against r²SCAN": {"on_each_member's_sign": {"agree": 5, "disagree": 0}, "on_each_pair's_order": {"agree": 0, "disagree": 0, "too_close_to_tell": 10}, "mean_difference": 54.8, "mean_absolute_difference_as_percent_of_the_mean_size": 3.6, "mean_absolute_difference_in_changes_between_members_as_percent_of_their_mean_size": null}}}, {"quantity": "the mean over a film of ¹¹⁵In's isotropic coupling at the metal with the most spin at charge +1, in MHz", "methods_and_checks": ["Plane-wave PAW DFT in VASP 6.6.1, with the potentials In_d, Ga_d_GW, Zn, O and H, at 450 eV, in a periodic amorphous cell of about 72 metal atoms, made self-consistent at the one k-point (¼, ¼, ¼). Each run begins with a rough one in PBEsol, which in a charged cell gives a BRMIX warning, as it starts from neutral atoms. Every run is a single point at a structure that r²SCAN relaxed in our DFT code, in a cell that a learned potential had quenched. A defect's structure is a minimum from a search about one site. It needn't be the lowest there, nor its charge the stable one. The cell has one defect for about 100 O, and a uniform background cancels any charge. Its O are matched to the perfect film's by the least movement, which also names any vacant site, and a distance from the defect is from the nearest of that site and its H. r²SCAN and LAK are meta-GGAs, and HSE06 is a screened hybrid. A hyperfine coupling, as ESR or ENDOR sees it, is between the cell's one unpaired electron and a nucleus, with the atoms at rest, scalar relativity and no spin–orbit coupling. It has an isotropic (Fermi contact) part and a dipolar one, and its principal values include both. The core's polarisation is included for O, and left out for the metals. The nuclear g-factors are 5.586 for ¹H, −0.758 for ¹⁷O, 1.231 for ¹¹⁵In, 1.344 for ⁶⁹Ga and 0.350 for ⁶⁷Zn, from PySCF's table. An atom's spin is that within its own sphere, so the atoms' spins add up to less than one, and H's small sphere holds only about 37% of a neutral H atom's. The spread is the share of the atoms over which the spin lies, by the participation ratio of their spins' sizes. The pattern's standard deviation is that in field of all the ESR lines together, resolved splittings included, from the couplings of all the cell's In, Ga and H, taken as those isotopes, over all directions, at a g of 2 and in a much greater field. It isn't one line's width, and where one nucleus gives most of it, ESR may see separate lines. In, Ga and Zn count as bonded to O within 2.65, 2.35 and 2.5 Å, and to H within 2.45, 2.2 and 2.25, and H to O within 1.3. Such a form is almost never the stable one, and many sites have none. Of about 2,100, 99% lay over the mean of the two neighbouring charges in HSE06, and a neutral H atom by 1.7 to 3.2 eV. In eight small radicals in r²SCAN, each element's largest principal values were on average within 3% of those of PySCF with all electrons. In another, whose spin lies in a p orbital of O, r²SCAN's isotropic part there was 50% too large, and HSE06's 4%. At a Zn with spin in its d shell, the core's term that is left out can exceed the isotropic coupling. In six defects' cells in r²SCAN, four k-points moved the largest isotropic coupling by at most 3%, though in three the gap closed, so a larger cell, which wasn't tried, might not hold the electron so. LAK's and HSE06's values are at r²SCAN's structure, and would differ at their own. No second code has repeated a film. Against the largest principal values at ten nuclei, of interstitial Zn in ZnSe, H in CaF₂, muonium in MgO and the radicals ZnH, GaO and InO, HSE06's median miss was 5%, with eight within 30%, which passes our bars of 15% and three quarters. r²SCAN's was 5%, and LAK's 6%. But the only Ga and In among them, in GaO and InO, were 46 and 68% too small in HSE06, 30 and 44% in r²SCAN, and 10 and 12% in LAK. We found no measured coupling of a vacancy, or in a film. Sites with no such form, which can be most of them, give no value. Two sites that lead to one form count once, and a quantity is over those that have it in all its methods. The methods share their atoms, so they can agree on a difference that is only the sample's scatter."], "members": [{"member": "In:Ga:Zn = 1:1:2, cooled at 30 K/ps", "note": "Over 15 values, with a standard error of about 321. In 3, the form lies over another that a wider search found at its site. In 4, the form is shallow in r²SCAN, and may ionise in a larger cell.", "r²SCAN": 3074.0, "LAK": 3137.0, "HSE06": 3374.0}, {"member": "In:Ga:Zn = 2:1:2, cooled at 10 K/ps", "note": "Over 7 values, with a standard error of about 374. In 5, the form is shallow in r²SCAN, and may ionise in a larger cell.", "r²SCAN": 3155.0, "LAK": 3232.0, "HSE06": 3481.0}, {"member": "In:Ga:Zn = 3:1:2, cooled at 10 K/ps", "note": "Over 10 values, with a standard error of about 414. In 6, the form is shallow in r²SCAN, and may ionise in a larger cell.", "r²SCAN": 3156.0, "LAK": 3279.0, "HSE06": 3457.0}], "agreement": {"margin": 586.0, "all methods": {"on_each_member's_sign": {"agree": 3, "disagree": 0}, "on_each_pair's_order": {"agree": 0, "disagree": 0, "too_close_to_tell": 3}}, "LAK against r²SCAN": {"on_each_member's_sign": {"agree": 3, "disagree": 0}, "on_each_pair's_order": {"agree": 0, "disagree": 0, "too_close_to_tell": 3}, "mean_difference": 87.7, "mean_absolute_difference_as_percent_of_the_mean_size": 2.8, "mean_absolute_difference_in_changes_between_members_as_percent_of_their_mean_size": null}, "HSE06 against r²SCAN": {"on_each_member's_sign": {"agree": 3, "disagree": 0}, "on_each_pair's_order": {"agree": 0, "disagree": 0, "too_close_to_tell": 3}, "mean_difference": 309.0, "mean_absolute_difference_as_percent_of_the_mean_size": 9.9, "mean_absolute_difference_in_changes_between_members_as_percent_of_their_mean_size": null}}}]}